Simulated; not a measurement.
{"formula": "LaPd2SiP", "space_group": "I4mm", "property": "plasma frequency and Fermi velocity", "method": {"name": "r²SCAN", "program": "The DFT code and BoltzTraP2 26.3.1", "known_error": "In our tests on 28 metals, its plasma frequencies missed the measured ones by 13% in the median and were mostly too high, most of all in the magnets Fe and FeSn, at 1.7 and 2.6 times the measured."}, "notes": ["BoltzTraP2 interpolated the bands from 210 irreducible k-points. The sums over the Fermi surface are at 300 K, without spin–orbit coupling. The plasma frequency is Drude's, unscreened. All electrons are taken to have one mean free path λ, which isn't calculated. Correlations that make electrons heavier are left out."], "values": {"plasma_frequency_eV": 4.59, "rms_fermi_velocity_1e5_m_per_s": 6.2, "resistivity_times_mean_free_path_1e-16_ohm_m2": 14.7, "lowest_plasma_frequency_eV": 4.18, "highest_plasma_frequency_eV": 5.31, "resistivity_times_mean_free_path_along_best_axis_1e-16_ohm_m2": 11.9, "resistivity_times_mean_free_path_along_worst_axis_1e-16_ohm_m2": 16.7}, "structure": {"cell": {"a": 4.227, "c": 10.041}, "sites": [["La", "2a", 0, 0, 0], ["Pd", "4b", 0, 0.5, 0.2502], ["Si", "2a", 0, 0, 0.3755], ["P", "2a", 0, 0, 0.606]], "relaxed_in": "r²SCAN", "starting_structure": "a calculated one from the Open Quantum Materials Database"}, "ground_state": {"method": "r²SCAN", "program": "dft", "energy_above_hull_meV_per_atom": 75, "magnetic_order": "none"}, "notes_on_the_results": {"notes": ["The plasma frequency is 4.18 eV in the ab plane and 5.31 along c, with a root mean square of 4.59. On their own k-mesh, these sums have 0.38 states per eV and atom at the Fermi level.", "The resistivity times λ is 16.7 × 10⁻¹⁶ Ω m² in the ab plane and 11.9 along c, with a harmonic mean of 14.7."]}, "run_times": {"this_property": ["r²SCAN single point with band energies, 3 runs (5 atoms, 512 k-points): from 10 s (bands at 89 k-points) to 23 s (bands at 320 k-points) on 4 vCPUs (AMD EPYC), summing to 51 s.", "BoltzTraP2, band interpolation and Boltzmann transport, 2 runs (5 atoms, 4 bands): 6 s (89 irreducible k-points) and 6 s (210 irreducible k-points) on 4 vCPUs (Intel Xeon).", "Together these used 4.2 vCPU-minutes."]}}